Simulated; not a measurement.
{"fragment": "HCHO", "formula": "CH2O", "covered_by": "N(CH3)2*, 5 in the cell, or 4.5 a nm²", "face": "Mo(110)", "about": "Part of a network of reactions for the thermal atomic layer deposition of Mo on itself. The slab was cut from the crystal at rev-vdW-DF2's lattice (a = 3.149 Å), and is 6.7 Å thick, with its lowest 50% of atoms held. In rev-vdW-DF2's tests of this slab with Cl, CO and an adatom, a finer k-mesh than the energies' moved an energy of adsorption by up to 0.03 eV (1.5%), a wider cell (where the site was the same) by 0.02 eV (0.8%), and more held layers by 0.02 eV (0.9%), where the percentages are of those energies' mean size. ", "method": "Plane-wave PAW DFT in our DFT code. rev-vdW-DF2 made the structures and vibrations, from starts that learned potentials proposed, and r²SCAN+rVV10, optB88-vdW and RPBE are single points on those structures. optB88-vdW is close kin to rev-vdW-DF2, so their agreement shows little. RPBE has no dispersion, so it binds large fragments too weakly, to the slab and to each other. A star marks what is adsorbed. Energies are electronic, with no zero-point energy unless they say so. PET-MAD ran with D3 dispersion. The slab is Mo64, with its lowest 32 atoms held, in a cell of 1.12 nm² by 22.5 Å, with a dipole correction. Its k-mesh is 2×2 shifted for structures and 3×3 for energies, which are extrapolated from a Gaussian smearing of 0.2 eV. Each energy had a search for lower electronic states. rev-vdW-DF2's also tested for a magnet, and the other methods have spin only where it found one. In a bond or a structure the slab's atoms are marked (s) and the layer's (l), and z is from the slab's highest atom under the layer alone. Atoms count as bonded within 1.22 times the sum of their covalent radii plus 0.1 Å, and hollows of different stacking aren't told apart. Wavenumbers are with the slab held still, so by the reduced mass the stretch of a bond to one of its atoms is too low, by up to about half where that atom is much the lighter. The layer is held still too, so the stretch of a heavy atom's bond to one of its light atoms can be several times too low. The layer's copies are spectators, and whatever the equation names is added to them. Every structure has that same count, which stay whole on the slab but are arranged anew, and its energy is taken against the layer alone, as its own search arranged it, which needn't be the lowest way. What is added can squeeze the spectators into the rest of a small cell, which can cost more than on a wide face at this coverage. Only a metal atom that is added, bare or in a complex, may bond to spectators, and not if one of its ligands is their like. Any other bond to one counts as another species, and so as another step. Whether such a layer would form, or last at a process's temperature, isn't tested here.", "the_layer_alone_in_rev-vdW-DF2": {"copies_by_their_bonds": {"N to 2 Mo": 3, "H to 1 Mo; N to 2 Mo": 2}}, "known_errors": ["Against 9 binding energies of H, O and small molecules on Ru, Rh and Ir, derived from measurements, the mean absolute error was 0.33 eV (29% of the mean size) in rev-vdW-DF2, 0.49 (43%) in r²SCAN+rVV10, 0.33 (29%) in optB88-vdW and 0.29 (25%) in RPBE. In rev-vdW-DF2, all of them were too strong. RPBE's error is mostly that of NH₃ and two alkanes, which it binds too weakly or not at all. In rev-vdW-DF2, 7 differences between them of over 0.2 eV (0.61 on average) were 25% off, and 100% had the right sign. So rev-vdW-DF2 missed our pass mark (0.2 eV and 25%, with differences under 50% off and 85% right in sign). Trends between faces are barely tested. No measured case had a halogen, a precursor or a large ligand, or was on Mo or a compound.", "That check is of clean faces. Among spectators only two values were checked, water's binding among O on Ru and CO's barrier to burning among O on Rh (with 0.44 of a layer, against the measured 0.5), and the mean absolute error was 0.18 eV (20% of the mean size) in rev-vdW-DF2, 0.33 (37%) in r²SCAN+rVV10, 0.18 (21%) in optB88-vdW and 0.27 (30%) in RPBE. These are too few for a pass.", "A lower arrangement may exist. A fragment that is no step's reactant has seldom had such a start.", "Of 161 random states and tops on covered faces, a search twice as long from another seed found one lower by over 0.1 eV for 29 (18%), by 1.12 eV at most, and only a higher one for 25. It found one for 1 of the 2 that had none.", "In 14 random cases with no spin in the narrower cells, VASP's r²SCAN+rVV10 gave the saddles' heights over their two ends within 0.008 eV of this program's on average (1.0% of their mean size), and 0.04 eV at worst."], "search": "The learned potential PET-MAD relaxed 72 starts, and then 32 changes to the lowest. Another learned potential relaxed the lowest again. DFT relaxed 3 of the proposed structures.", "reaction": "HCHO(g) → HCHO*", "its_energy_eV": {"covered": {"rev-vdW-DF2": -1.88, "r²SCAN+rVV10": -2.14, "optB88-vdW": -1.94, "RPBE": -0.75, "range": "1.39 eV, 83% of their mean size (0.26 eV without RPBE)", "signs": "agree"}, "clean": {"rev-vdW-DF2": -2.39, "r²SCAN+rVV10": -2.68, "optB88-vdW": -2.33, "RPBE": -1.57}}, "rise_from_the_clean_face_eV": {"rev-vdW-DF2": 0.51, "r²SCAN+rVV10": 0.54, "optB88-vdW": 0.39, "RPBE": 0.82, "range": "0.43 eV, 76% of their mean size (0.15 eV without RPBE)", "signs": "agree"}, "in_rev-vdW-DF2": {"bonded": "C to 1 Mo; O to 3 Mo", "bonded_on_the_clean_face": "C to 3 Mo; H to 1 Mo; O to 2 Mo", "bonds_to_the_slab_Å": {"C1–Mo(s)": [2.18], "O4–Mo(s)": [2.12, 2.25, 2.26]}, "own_bonds_Å": {"C1–H2": 1.1, "C1–H3": 1.1, "C1–O4": 1.44}, "bader_charge_e": -0.94, "bader_charges_e": {"C1": 0.16, "H2": 0.0, "H3": -0.0, "O4": -1.1}, "work_function_eV": {"the_layer_alone": 3.08, "with_it": 3.06}, "wavenumbers_cm-1": "152 193 293 403 434 602 813 1044 1115 1398 2939 3020", "to_the_nearest_spectators_Å": ["H2–H(l) 2.26", "O4–H(l) 2.44", "H2–H(l) 2.45"], "structure_Å": "C1 0.00 0.00 1.89; H2 -0.61 -0.70 2.48; H3 0.43 0.81 2.50; O4 1.03 -0.70 1.17; Mo(s) -0.20 0.26 -0.27; Mo(s) 2.61 0.26 -0.13; Mo(s) 0.83 -2.35 -0.35; H(l) -2.80 -0.62 3.04; H(l) 2.71 -1.20 2.87; H(l) -2.12 -2.46 1.67"}, "run_times": ["a search for a fragment's layers with the learned potential PET-MAD (136 atoms): 2,316 s on 16 vCPUs (AMD EPYC).", "anneals by molecular dynamics, and relaxations with a learned potential, and not DFT (109 atoms): 113 s on one shared H100.", "relaxations with a learned potential, and not DFT, 2 runs (109 to 113 atoms): 2 to 3 s each on one shared H100.", "rev-vdW-DF2 relaxation of a slab in our DFT code, 8 runs (109 to 113 atoms): 74 to 183 s each on 16 vCPUs (AMD EPYC, Intel Xeon).", "rev-vdW-DF2 single point on a slab in our DFT code, with a search for lower electronic states, 5 runs (109 to 113 atoms): 26 to 673 s each on 16 vCPUs (AMD EPYC, Intel Xeon).", "a search for a fragment's poses with the learned potential PET-MAD (68 atoms): 79 s on 16 vCPUs (AMD EPYC).", "a search for a fragment's poses among spectators with the learned potential PET-MAD (113 atoms): 1,103 s on 16 vCPUs (Intel Xeon).", "r²SCAN+rVV10 single point on a slab in our DFT code, with a search for lower electronic states, 2 runs (109 to 113 atoms): 127 to 159 s each on 16 vCPUs (AMD EPYC).", "optB88-vdW single point on a slab in our DFT code, with a search for lower electronic states, 2 runs (109 to 113 atoms): 46 to 130 s each on 16 vCPUs (AMD EPYC, Intel Xeon).", "RPBE single point on a slab in our DFT code, with a search for lower electronic states, 2 runs (109 to 113 atoms): 58 to 65 s each on 16 vCPUs (AMD EPYC, Intel Xeon).", "rev-vdW-DF2 force constants of an adsorbate by finite differences in our DFT code (113 atoms): 555 s on 16 vCPUs (AMD EPYC)."]}